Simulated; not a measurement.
{"formula": "V6CrCo", "space_group": "Pm-3", "property": "Bader charges", "method": {"name": "r²SCAN, with Bader's analysis of the density", "program": "our DFT code", "known_error": "In our tests on over 100 crystals, our DFT code's and VASP's mean charges of an element differed by 0.01 e in the median, and by about 0.3 e at most, in perchlorates, where our DFT code's match a calculation with all the electrons."}, "notes": ["A Bader charge is not an oxidation state: in a salt it's usually smaller, and in an alloy it also counts how the atoms share the space.", "Our own script averages the atoms' charges, and gives any maximum of the density on a bond between two like atoms of a non-metal or metalloid to those atoms.", "Electrons between the atoms, as in an electride, count as an atom's unless the density has a maximum there.", "The remaining notes are on the crystal's structure and ground state.", "r²SCAN puts the magnetic metals Cr, Fe and Co too low in energy beside many of their compounds, so one that has been made can seem unstable, most of all where that element is among its competing phases.", "r²SCAN can give a metal moments that are too large, or that the real one lacks, and can choose the wrong order."], "structure": {"cell": {"a": 4.659}, "sites": [["V", "6f", 0.2519, 0, 0.5], ["Cr", "1a", 0, 0, 0], ["Co", "1b", 0.5, 0.5, 0.5]], "relaxed_in": "r²SCAN", "starting_structure": "a calculated one from the Alexandria database"}, "values": {"mean_charges_e": {"V": 0.42, "Cr": -0.91, "Co": -1.59}, "mean_basin_volumes_Å3": {"V": 11.6, "Cr": 15.4, "Co": 16.4}}, "ground_state": {"method": "r²SCAN", "program": "our DFT code", "energy_above_hull_meV_per_atom": 40, "magnetic_order": "antiferromagnetic"}, "run_times": {"this_property": ["Our DFT code, r²SCAN single point with Bader charges (16 atoms, 432 k-points, spin-polarised): 70 s on 16 vCPUs (Intel Xeon)."]}}